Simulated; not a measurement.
{"formula": "TiSi2", "space_group": "Fddd", "property": "relaxed structure and ground state", "method": {"name": "optB88-vdW", "program": "VASP 6.6.1", "in_general": "The crystal is relaxed with density functional theory in VASP, a plane-wave PAW code, using optB88-vdW, a nonlocal van der Waals functional, with spin. DFT starts from a learned potential's guess (PET-MAD or PET-OMat) where that lies near the starting structure, and from the starting structure too where the guess goes far. A few collinear magnetic orders are tried wherever a moment survives, and the relaxation keeps the starting symmetry unless such an order lowers it. All this is at 0 K, for perfectly ordered crystals, without zero-point energy, spin–orbit coupling or a Hubbard U. VASP gives the energies, forces and stresses, and our own optimiser moves the atoms and the cell, with the stress corrected for the finite cutoff."}, "structure": {"origin_choice": 2, "cell": {"a": 4.83, "b": 8.339, "c": 8.558}, "sites": [["Ti", "8a", 0.125, 0.125, 0.125], ["Si", "16f", 0.125, 0.4613, 0.125]], "relaxed_in": "optB88-vdW", "starting_structure": "a measured one from the Crystallography Open Database", "before_relaxation": {"space_group": "Fddd", "origin_choice": 2, "cell": {"a": 4.8, "b": 8.268, "c": 8.552}, "sites": [["Ti", "8a", 0.125, 0.125, 0.125], ["Si", "16f", 0.125, 0.4617, 0.125]]}}, "values": {"volume_Å3_per_atom": 14.36, "density_g_per_cm3": 4.01, "formation_energy_eV_per_atom": -0.445, "band_gap_eV": 0.0, "magnetic_order": "none"}, "measured": ["Measured at an unlisted temperature: a = 4.800 Å, b = 8.268 Å and c = 8.552 Å (Materials Research Society Symposia Proceedings 646 N4.3.1, 2001; COD 1532210). The relaxed volume is 1.6% larger. In the measured cell, the relaxed fractional coordinates put every atom within 0.01 Å of its measured place."], "notes_on_the_results": {"notes": ["Relaxed TiSi₂: space group Fddd, 6 atoms in the primitive cell, 14.36 Å³ per atom, 4.01 g/cm³", "Neighbours: Ti has 10 Si (4 at 2.56, 4 at 2.77 and 2 at 2.80 Å) and 4 Ti at 3.22 Å. Si has 5 Si (2 at 2.54, 1 at 2.73 and 2 at 2.81 Å) and 5 Ti (2 at 2.56, 2 at 2.77 and 1 at 2.80 Å).", "Formation energy: −0.445 eV per atom, from hcp Ti (space group P6_3/mmc) and Si (space group Fd-3m).", "Magnetism: no moments. No lower state came from starting with parallel spins.", "Band gap (optB88-vdW): none, so it is a metal. The density of states at the Fermi level, averaged over about 0.1 eV, is 0.40 per eV per atom."]}, "run_times": {"this_calculation": ["VASP, optB88-vdW single point, 4 runs (6 atoms): from 26 s (256 k-points, light settings) to 49 s (256 k-points, spin-polarised, light settings) on 16 vCPUs, summing to 2.5 min.", "The learned potential PET-OMat, finite-difference Hessian to precondition DFT's relaxation, 2 runs (6 atoms): 8 to 10 s each on 4 vCPUs (AMD EPYC).", "VASP, optB88-vdW relaxation, 2 runs (6 atoms, 3 steps): 89 s (240 k-points) and 1.9 min (8×8×8 k-mesh) on 16 vCPUs (AMD EPYC).", "VASP, optB88-vdW single point with band energies (6 atoms, 8×8×8 k-mesh, bands at 223 k-points): 80 s on 16 vCPUs (Intel Xeon).", "Together these used 1.9 vCPU-hours."]}}